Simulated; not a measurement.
{"formula": "VO2", "space_group": "Pnma", "property": "electric field gradients and quadrupole couplings", "method": {"name": "r²SCAN+U (U = 1 eV on V)", "program": "dft", "known_error": "In our tests on 74 crystals, none a known magnet or with a U, 83 quadrupole couplings lay typically 10% from the measured ones, but small ones can be far off, and in four salts with nearly degenerate d orbitals Fe's Mössbauer splittings were mostly 1.6 to 3 times too large."}, "notes": ["The gradients are for atoms at rest. Vzz is the tensor's principal value of largest size. A coupling is the size of eQVzz/h, for the isotope's tabulated quadrupole moment Q (Stone, IAEA, INDC(NDS)-0833, 2021). A site's number counts its element's sites in the structure's order.", "The gradients are those of the magnetic state, whose order, uneven filling of the orbitals or slight distortion can give a site a gradient or an asymmetry that the structure's symmetry forbids. Where it makes a site's atoms differ, the largest is given. An NQR line leaves out the hyperfine field of that order, which would split it.", "The remaining notes are on the crystal's structure and ground state.", "A crystal with this formula and space group has been made, but this one began from another, predicted structure, and needn't have the same arrangement of atoms.", "r²SCAN+U can choose the wrong magnetic order, or give one to a crystal that really has none.", "A U can give moments to a compound with one d electron that really has none, as it does the metal SrVO₃, and VO₂, whose ions really pair."], "caution": "The crystal's structure or ground state is in some doubt; see the notes after the results.", "values": {"sites": {"V": {"Vzz_1e21_V_per_m2": 8.83, "asymmetry": 0.05, "Vzz_axis": "towards a neighbouring O", "isotope": "51V", "quadrupole_coupling_size_MHz": 11.1, "highest_NQR_line_MHz": 2.38}, "O1": {"Vzz_1e21_V_per_m2": 2.75, "asymmetry": 0.05, "isotope": "17O", "quadrupole_coupling_size_MHz": 1.71, "highest_NQR_line_MHz": 0.511}, "O2": {"Vzz_1e21_V_per_m2": -2.86, "asymmetry": 0.67, "isotope": "17O", "quadrupole_coupling_size_MHz": 1.77, "highest_NQR_line_MHz": 0.495}}}, "structure": {"cell": {"a": 5.634, "b": 3.65, "c": 8.867}, "sites": [["V", "4c", -0.0284, 0.25, 0.1321], ["O", "4c", 0.203, 0.25, 0.2884], ["O", "4c", 0.4481, 0.25, 0.5818]], "relaxed_in": "r²SCAN+U (U = 1 eV on V)", "starting_structure": "a calculated one from the Alexandria database"}, "ground_state": {"method": "r²SCAN+U", "program": "dft", "energy_above_hull_meV_per_atom": 29, "magnetic_order": "ferromagnetic"}, "notes_on_the_results": {"notes": ["Among the atoms of V, Vzz lies along 2 different directions.", "By Löwdin's projections, V's d orbitals hold 3.22 electrons, and dxy + dx²−y² − (dxz + dyz)/2 − dz² is +0.42, with z along the axis of Vzz. These counts move charge from anions to cations, so they compare only between sites with like neighbours, and to about 0.03 electron. A positive imbalance makes Vzz more positive, but uneven p orbitals, which aren't counted, often outweigh it.", "The remaining notes are on the crystal's structure and ground state.", "The crystal's relaxation moved far from the starting structure.", "The crystal lies 29 meV per atom above another structure of this formula, one from our own calculations in space group P2_1/c.", "Another structure of this formula, a measured one (COD 3000344) in space group P2_1/c, lies 20 meV per atom below the crystal.", "The gap depends on the magnetic order: on the k-points of the final runs in r²SCAN+U, an order with opposed spins at +13.6 meV per V has a gap about 0.5 eV wider than the given order's.", "The electrons with a U may settle in several states, and this is the lowest that a search found in this cell."]}, "run_times": {"this_property": ["r²SCAN+U single point with electric field gradients (12 atoms, 256 k-points, spin-polarised): 10 s on 16 vCPUs (AMD EPYC).", "r²SCAN+U single point (12 atoms, 256 k-points, spin-polarised): 16 s on 16 vCPUs (AMD EPYC).", "Together these used 6.9 vCPU-minutes."]}}